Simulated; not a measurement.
{"formula": "Ta4CuGe", "space_group": "P4/mcc", "property": "plasma frequency and Fermi velocity", "method": {"name": "r²SCAN", "program": "The DFT code and BoltzTraP2 26.3.1", "known_error": "In our tests on 28 metals, its plasma frequencies missed the measured ones by 13% in the median and were mostly too high, most of all in the magnets Fe and FeSn, at 1.7 and 2.6 times the measured."}, "notes": ["BoltzTraP2 interpolated the bands from 684 irreducible k-points. The sums over the Fermi surface are at 300 K, without spin–orbit coupling. The plasma frequency is Drude's, unscreened. All electrons are taken to have one mean free path λ, which isn't calculated. Correlations that make electrons heavier are left out."], "values": {"plasma_frequency_eV": 3.19, "rms_fermi_velocity_1e5_m_per_s": 2.8, "resistivity_times_mean_free_path_1e-16_ohm_m2": 14.5, "lowest_plasma_frequency_eV": 2.55, "highest_plasma_frequency_eV": 4.2, "resistivity_times_mean_free_path_along_best_axis_1e-16_ohm_m2": 9.02, "resistivity_times_mean_free_path_along_worst_axis_1e-16_ohm_m2": 20.8}, "structure": {"cell": {"a": 6.226, "c": 5.055}, "sites": [["Ta", "8m", 0.1508, 0.3357, 0], ["Cu", "2a", 0, 0, 0.25], ["Ge", "2c", 0.5, 0.5, 0.25]], "relaxed_in": "r²SCAN", "starting_structure": "a calculated one from the Alexandria database"}, "ground_state": {"method": "r²SCAN", "program": "dft", "energy_above_hull_meV_per_atom": 75, "magnetic_order": "none"}, "notes_on_the_results": {"notes": ["The plasma frequency is 2.55 eV in the ab plane and 4.20 along c, with a root mean square of 3.19. On their own k-mesh, these sums have 0.81 states per eV and atom at the Fermi level.", "The resistivity times λ is 20.8 × 10⁻¹⁶ Ω m² in the ab plane and 9.02 along c, with a harmonic mean of 14.5.", "The remaining notes are on the crystal's structure and ground state.", "The crystal lies 75 meV per atom above another structure of this formula, one built by analogy with a form of Zr₄CuGe, in space group I422."]}, "run_times": {"this_property": ["r²SCAN single point with band energies (12 atoms, 250 k-points, bands at 48 k-points): 31 s on 4 vCPUs (Intel Xeon).", "r²SCAN single point with band energies, 6 runs (12 atoms, 250 k-points): from 14 s (bands at 320 k-points) to 34 s (bands at 684 k-points) on 16 vCPUs, summing to 2.4 min.", "BoltzTraP2, band interpolation and Boltzmann transport, 4 runs (12 atoms): from 3 s (6 bands, 48 irreducible k-points) to 6 s (7 bands, 684 irreducible k-points) on 4 vCPUs (AMD EPYC), summing to 18 s.", "Together these used 41 vCPU-minutes."]}}